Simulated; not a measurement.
{"formula": "Zr2Cr3Mn", "space_group": "C2/m", "property": "magnetocrystalline anisotropy and orbital moments", "method": {"name": "r²SCAN with spin–orbit coupling, in the projected form, by second variation, summed by tetrahedra, without the spins' canting", "program": "dft", "known_error": "On 20 ferromagnetic metals in our tests, given their measured structures and orders, it had the measured easy direction for 16 and the anisotropy constant within a factor of two for 10, but another order can reverse its sign. r²SCAN has no unique form for spins that can tilt. On 60 random magnets with small cells, in the DFT code but with smearing, older PAW data and coarser k-meshes, the spin–orbit part in its multicollinear form, which we trust less, differed from the projected form's by a median of 21%, and had the other sign for 6."}, "notes": ["The remaining notes are on the crystal's structure and ground state.", "r²SCAN puts the magnetic metals Cr, Fe and Co too low in energy beside many of their compounds, so one that has been made can seem unstable, most of all where that element is among its competing phases.", "r²SCAN can give a metal moments that are too large, or that the real one lacks, and can choose the wrong order.", "r²SCAN's large moments on Cr made several metals' volumes over 5% too large in our tests."], "values": {"anisotropy_constant_MJ_per_m3": 0.12, "anisotropy_energy_meV_per_magnetic_atom": 0.019, "easy_axis": "b", "hard_axis": "[0.66 0 1]", "direction_is_clear_of_the_k_point_error": true, "orbital_moments_μB": {"spins along b": {"Zr": 0.006, "Cr2": -0.028, "Cr1": -0.019, "Mn": 0.007}, "spins along [−0.44 0 1]": {"Zr": -0.005, "Cr2": -0.021, "Cr1": -0.03, "Mn": 0.003}}}, "structure": {"cell": {"a": 8.769, "b": 5.373, "c": 5.32, "beta": 127.34}, "sites": [["Zr", "4i", 0.3749, 0, 0.6242], ["Cr", "2a", 0, 0, 0], ["Cr", "4e", 0.25, 0.25, 0], ["Mn", "2c", 0, 0, 0.5]], "relaxed_in": "r²SCAN", "starting_structure": "a calculated one from the Alexandria database"}, "ground_state": {"method": "r²SCAN", "program": "dft", "energy_above_hull_meV_per_atom": 76, "magnetic_order": "ferrimagnetic"}, "notes_on_the_results": {"notes": ["In the calculated order, spins are opposed in all of the Cr1–Cr2 pairs at 2.57 Å and in all of the Cr2–Mn pairs at 2.57 Å. An element's sites are numbered as they come in the structure. The real crystal's pattern can be another.", "Spin–orbit coupling is added to the collinear state by second variation. In r²SCAN the spin moments within atomic spheres are Cr2 −2.71, Cr1 2.64, Mn 3.13 μB. The magnetic atoms are taken to be those of Cr2, Cr1 and Mn.", "The easiest direction is b. Spins along [−0.44 0 1] cost 0.0193 meV per magnetic atom more, and along [0.66 0 1], the hardest, 0.1548. The barrier between the first two is K = 0.124 MJ/m³, to within about 0.009 from the k-points and how they are summed.", "In meV per magnetic atom, the energy along [−0.44 0 1] less that along b is made of +0.0179 from spin–orbit coupling in second variation with smearing, −0.0004 from removing the smearing and +0.0017 from the dipolar fields between the atoms (without a sample's shape). Half the change in each element's spin–orbit energy is Zr +0.0100, Cr +0.0034, Mn +0.0045. That splits what two elements cause together equally between them, and would add up to the first part if second order were exact.", "Orbital moments are means over a site's atoms, projected on orthogonalised (Löwdin) atomic orbitals, in second variation, and positive where parallel to the atom's spin.", "The dipolar part is summed over the spin density of the run without spin–orbit coupling. It leaves out each atom's field on itself, taking an atom to be all the points that lie nearest to it. With touching spheres as the atoms, it would be +0.0023 meV per magnetic atom, in place of +0.0017.", "In its projected form, r²SCAN sees the spin density only along the direction that is being tested, so a tilt of the spins away from that direction has no exchange field. Symmetry lets the spins cant when they lie along some of these directions. The projected form leaves out the energy of that canting, which can exceed the whole anisotropy, and reverse its sign.", "The finest k-mesh has 3,136 points. The directions' energies are summed on it by tetrahedra, which have no smearing but converge more slowly with the k-mesh. The density, the spin and orbital moments and the elements' shares have a Gaussian smearing of 0.1 eV. The PAW data and the cutoff, of 528 eV, are the defaults of the DFT code.", "The anisotropy is for 0 K, and includes the dipolar energy. We haven't tested the orbital moments against measurements. The anisotropy belongs to the distorted crystal, and can be quite different in space group R-3m, with which the relaxation began.", "The remaining notes are on the crystal's structure and ground state.", "The crystal's relaxation began in space group R-3m with 6 atoms in the primitive cell, and didn't keep that symmetry."]}, "run_times": {"this_property": ["r²SCAN single point (6 atoms, 392 k-points, spin-polarised): 67 s on 4 vCPUs (Intel Xeon).", "NumPy and SciPy, dipolar sum over the spin density: 8 s on 4 vCPUs (Intel Xeon).", "r²SCAN single point with force-theorem magnetic anisotropy, continued from the converged state (6 atoms, 392 k-points, 3,136-point k-mesh for the non-self-consistent bands, spin-polarised): 10 min on 4 vCPUs (Intel Xeon).", "Together these used 45 vCPU-minutes."]}}